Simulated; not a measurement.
{"formula": "C17H15BrO3S", "space_group": "P-1", "property": "orbital make-up of the electronic states", "method": {"name": "r²SCAN+rVV10, with Löwdin's projections of the states", "program": "our DFT code", "known_error": "In our tests on 61 crystals, our DFT code and VASP agreed within 0.05 eV on a centre and 1 point on a share nine times in ten, but another choice of orbitals often changes a share by 10 to 60% of itself, and typically moves a centre by 0.1 eV, or by 0.3 for an early metal's d and 0.7 for a metal's p."}, "notes": ["Our DFT code projects the states on free atoms' orbitals, made orthogonal by Löwdin's method, and our own script averages over energy, so counts and shares are approximate.", "A shell's centre is the mean energy of the middle 80% of its filled states, over all its element's atoms, and its marks are the means around their 10% and 90% points. Its count includes its share of the bonds, so a formally empty shell has one too.", "Energies are from the valence-band top, and states are counted down to −12 eV. A shell may have gaps between its marks, so its centre is a mean and needn't be a level. Weight in a distant band can pull a mark far out, and the centre too.", "The shares of the highest filled and the lowest empty state are means over any states that are degenerate with them. Those within 0.3 eV can differ, since a flatter band nearby can outweigh that state.", "The rest of the states lies in shells that aren't named, such as most elements' outer s, or in no orbital, as between the atoms.", "These states are calculated without spin–orbit coupling, which would split Br 4p.", "The remaining notes are on the crystal's structure and ground state.", "In a crystal of molecules, the gap in r²SCAN+rVV10 was typically 35 to 45% narrower than by G₀W₀ in our tests."], "caution": "Some of these results are doubtful; see the notes after them.", "values": {"filled_shells": {"C 2p": {"electrons_per_atom": 2.8, "centre_eV": -4.77, "lower_mark_eV": -9.1, "upper_mark_eV": -1.1}, "H 1s": {"electrons_per_atom": 0.7, "centre_eV": -5.27, "lower_mark_eV": -9.4, "upper_mark_eV": -3.1}, "O 2p": {"electrons_per_atom": 4.6, "centre_eV": -4.14, "lower_mark_eV": -8.0, "upper_mark_eV": -2.0}, "S 3p": {"electrons_per_atom": 1.7, "centre_eV": -7.48, "lower_mark_eV": -10.7, "upper_mark_eV": -4.9}, "Br 4p": {"electrons_per_atom": 5.0, "centre_eV": -2.48, "lower_mark_eV": -5.5, "upper_mark_eV": -1.1}}, "shares_within_0.3_eV_of_the_valence_band_top_percent": {"C 2p": 84, "Br 4p": 8, "O 2p": 4, "H 1s": 3, "the rest": 1}, "shares_within_0.3_eV_of_the_conduction_band_bottom_percent": {"C 2p": 76, "O 2p": 6, "H 1s": 6, "S 3p": 4, "the rest": 8}, "shares_of_the_highest_filled_state_percent": {"C 2p": 83, "Br 4p": 13, "H 1s": 3, "O 2p": 1, "the rest": 1}, "shares_of_the_lowest_empty_state_percent": {"C 2p": 78, "H 1s": 5, "O 2p": 5, "S 3p": 4, "the rest": 8}}, "structure": {"cell": {"a": 7.902, "b": 9.808, "c": 9.97, "alpha": 78.73, "beta": 78.93, "gamma": 77.73}, "sites": [["C", "2i", 0.0292, 0.2943, 0.3944], ["C", "2i", 0.0725, 0.5625, 0.6371], ["C", "2i", 0.0966, 0.186, 0.3202], ["C", "2i", 0.1678, 0.1227, 0.5342], ["C", "2i", 0.1884, 0.072, 0.4094], ["C", "2i", 0.2168, 0.1141, 0.7779], ["C", "2i", 0.237, 0.0496, 0.6507], ["C", "2i", 0.25, 0.3839, 0.9725], ["C", "2i", 0.269, 0.2498, 0.0514], ["C", "2i", 0.2785, 0.6027, 0.1944], ["C", "2i", 0.2844, 0.9366, 0.3973], ["C", "2i", 0.3326, 0.9147, 0.6373], ["C", "2i", 0.3544, 0.8626, 0.5133], ["C", "2i", 0.3967, 0.4319, 0.8929], ["C", "2i", 0.4206, 0.7868, 0.0266], ["C", "2i", 0.4338, 0.1638, 0.0528], ["C", "2i", 0.4373, 0.6527, 0.1082], ["H", "2i", -0.0052, 0.4829, 0.6371], ["H", "2i", 0.0907, 0.185, 0.794], ["H", "2i", 0.1148, 0.547, 0.7372], ["H", "2i", 0.1219, 0.4502, 0.9725], ["H", "2i", 0.188, 0.5463, 0.558], ["H", "2i", 0.1723, 0.6224, 0.1333], ["H", "2i", 0.2241, 0.0335, 0.8697], ["H", "2i", 0.2309, 0.6601, 0.2822], ["H", "2i", 0.3198, 0.1762, 0.7684], ["H", "2i", 0.3029, 0.8927, 0.303], ["H", "2i", 0.3071, 0.49, 0.2352], ["H", "2i", 0.2918, 0.8528, 0.027], ["H", "2i", 0.3899, 0.85, 0.7242], ["H", "2i", 0.3814, 0.537, 0.832], ["H", "2i", 0.4474, 0.0589, 0.1139], ["O", "2i", 0.0711, 0.7163, 0.8897], ["O", "2i", 0.0702, 0.2568, 0.5247], ["O", "2i", 0.1035, 0.0383, 0.1345], ["S", "2i", 0.0826, 0.185, 0.1484], ["Br", "2i", 0.492, 0.6785, 0.5033]], "relaxed_in": "r²SCAN+rVV10", "starting_structure": "a measured one from the Crystallography Open Database"}, "ground_state": {"method": "r²SCAN+rVV10", "program": "our DFT code", "energy_above_hull_meV_per_atom": 208, "magnetic_order": "none"}, "notes_on_the_results": {"notes": ["What a shell has below the lowest energy that is counted, as in the 2s bands of N, O and F, is left out, so its count can be short. That limit may run through a band here, so the marks and centres of S 3p may depend on it."]}, "run_times": {"this_property": ["Our DFT code, r²SCAN+rVV10 single point with density of states (74 atoms, 36 k-points, 288-point k-mesh for the density of states): 5.9 min on 16 vCPUs (Intel Xeon)."]}}